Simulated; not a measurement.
{"formula": "SrGa2S4", "space_group": "Fddd", "property": "the electronic and static permittivities, Born charges and optical vibrations at Γ", "method": {"name": "the dielectric response, starting from the crystal as relaxed in r²SCAN+D4", "program": "our DFT code", "run_in": "r²SCAN+D4", "as_run": ["Our DFT code calculated the response to a field by perturbation theory in r²SCAN, and the vibrations at Γ from displacements in r²SCAN+D4, for the relaxed crystal."], "by_quantity": ["birefringence: r²SCAN, of the electrons alone, at long wavelengths; in size", "electronic permittivity: r²SCAN", "refractive index: r²SCAN, of the electrons alone, at long wavelengths"], "in_general": "Perturbation theory gives the electronic permittivity and, except in most magnets, the Born charges. Where it can't take the ground state's functional, another stands in. Harmonic vibrations give the ions' part. Against measurements, r²SCAN's electronic permittivity was typically 5% off (HSE06's 2%), at worst 31% high or 66% low, and the top frequency 3%. Across 120 crystals, r²SCAN's static permittivity was typically 4% off below 20, and 21% above. Our DFT code gives the electrons' response and force constants. A repeat uses VASP. Our own scripts take slopes where runs give only forces or Berry phases, impose symmetry and sum rules, find the modes, and apply Gonze and Lee's formulas."}, "notes": ["Our DFT code calculated the response to a field by perturbation theory in r²SCAN, and the vibrations at Γ from displacements in r²SCAN+D4, for the relaxed crystal."], "values": {"electronic_permittivity": "4.89 (in r²SCAN)", "static_permittivity": 8.6, "refractive_index": "2.211 (in r²SCAN)", "birefringence": "0.217 (in r²SCAN)", "lowest_optical_vibration_at_Γ_in_cm⁻¹": 58, "highest_vibration_at_Γ_without_the_longitudinal_shift_in_cm⁻¹": 413, "highest_vibration_at_Γ_with_the_longitudinal_shift_in_cm⁻¹": 413}, "structure": {"origin_choice": 2, "cell": {"a": 12.208, "b": 20.505, "c": 20.845}, "sites": [["Sr", "8a", 0.125, 0.125, 0.125], ["Sr", "8b", 0.125, 0.125, 0.625], ["Sr", "16g", 0.125, 0.125, 0.3732], ["Ga", "32h", 0.0855, 0.3039, 0.2498], ["Ga", "32h", 0.1236, 0.2624, 0.7505], ["S", "32h", 0.0011, 0, 0.9175], ["S", "32h", 0.0012, 0.2503, 0.6678], ["S", "32h", 0.0055, 0.3447, 0.499], ["S", "32h", 0.0148, 0.0779, 0.751]], "relaxed_in": "r²SCAN+D4", "starting_structure": "a calculated one from the Materials Project"}, "notes_on_the_results": {"notes": ["Electronic permittivity ε∞, with the ions held: 5.35 along a, 4.92 along b and 4.39 along c, with a mean of 4.89. Well below the gap and above the vibrations, the mean gives a refractive index of 2.211, and the birefringence is 0.217.", "Born charges in e, as means over directions, with their range over an element's sites: Sr +2.52 to +2.54, Ga +2.53 to +2.59, S −1.96 to −1.87.", "Static permittivity, with the ions free and the cell held: 9.22 along a, 9.01 along b and 7.47 along c, with a mean of 8.57. Of the 3.68 that the ions add to the mean, 0.47 comes from the vibration at 218 cm⁻¹ (kinetic energy 77% S and 14% Ga) and 0.46 from that at 199 cm⁻¹ (81% S and 14% Sr). The lowest vibration that adds 0.1 or more is at 93 cm⁻¹ (37% Sr, 33% S and 30% Ga), and adds 0.10. The polar vibrations' mean frequency, weighted by what each adds and taken over inverse squares, is 176 cm⁻¹. That leaves out those under 93 cm⁻¹, which together add only 0.04.", "Optical vibrations at Γ, without the longitudinal shift, run from 58 to 413 cm⁻¹, and number 165. The lowest one's kinetic energy is 58% Ga and 39% S, and the highest one's 71% S and 29% Ga. With the field that a long polar wave brings, the polar vibrations reach 411 cm⁻¹ at most, so the highest frequency is still the 413 of one that isn't polar."]}, "run_times": {"this_calculation": ["Our DFT code, r²SCAN+D4 finite-difference Γ-point phonons with their ground state (56 atoms, 2×2×2 k-mesh): 10 min on 16 vCPUs (Intel Xeon).", "Our DFT code, r²SCAN DFPT permittivity and Born charges with their ground state (56 atoms, 2×2×2 k-mesh, 2×2×2 k-mesh for the density and further k-points of its own for the field's response): 75 s on 16 vCPUs (AMD EPYC).", "Together these used 3.0 vCPU-hours."]}}